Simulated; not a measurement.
{"formula": "Th2TiN4", "space_group": "Cmce", "property": "refractive index and optical absorption", "method": {"name": "r²SCAN by independent particles, moved to HSE06's gap, without excitons, local fields, phonons or spin–orbit coupling", "program": "dft", "known_error": "In our tests on 54 crystals with direct gaps over 1.2 eV, it missed the refractive index measured below the gap by 3% on average, while Abbe numbers were about a quarter too high, and absorption near the edge was often only half the measured."}, "notes": ["The onsets share the error of HSE06's gap. In our tests on 150 semiconductors to which it gave 1 to 4 eV, HSE06 missed the measured gap by 0.3 eV on average, and was up to about 1 eV too narrow in ionic ones.", "Coordinates of k are in the reciprocal axes of the conventional cell."], "caution": "Some of these results are doubtful; see the notes after them.", "values": {"refractive_index_at_long_wavelengths": 3.15, "electronic_permittivity": 9.93, "refractive_index_at_589_nm": 3.35, "refractive_index_at_589_nm_by_polarisation": {"along a": 3.38, "along b": 3.29, "along c": 3.39}, "birefringence_at_long_wavelengths": 0.238, "birefringence_at_589_nm": 0.097, "abbe_number": null, "onset_of_direct_absorption_at_1_per_μm_eV": 1.2, "onset_above_band_gap_eV": 0.02, "onset_of_direct_absorption_at_10_per_μm_eV": 2.41, "direct_absorption_at_589_nm_per_μm": 4.3, "efficiency_of_an_ideal_solar_cell_0.5_μm_thick_by_direct_absorption_percent": 32.6}, "structure": {"cell": {"a": 5.552, "b": 12.429, "c": 5.642}, "sites": [["Th", "8f", 0, 0.141, 0.4872], ["Ti", "4a", 0, 0, 0], ["N", "8e", 0.25, 0.4837, 0.25], ["N", "8f", 0, 0.1746, 0.0609]], "relaxed_in": "r²SCAN", "starting_structure": "a calculated one from the Alexandria database"}, "ground_state": {"method": "r²SCAN", "program": "dft", "energy_above_hull_meV_per_atom": 0, "magnetic_order": "none"}, "notes_on_the_results": {"notes": ["Every transition is moved up by 0.61 eV, which makes the least direct gap 1.19 eV, as in HSE06. That is also its band gap.", "The transition across r²SCAN's least direct gap, at the zone-boundary point k = (0, 1, 0), is weak: its Kane energy 2|p|²/m is 0.80 eV, as a mean over polarisations (2.4 along a, 0.00 along b and 0.00 along c). The first transition at that point whose mean Kane energy is 1 eV or more lies 2.34 eV higher.", "Some polarisation reaches 1 per μm at 1.19 eV, and at 1.88 eV all of them do, a spread of 0.69 eV. By axis, it is first reached at 1.19 eV along a, 1.88 eV along b and 1.26 eV along c.", "Up to 8 eV, the mean ε₂, smoothed by 0.1 eV, has peaks of 2.5 at 1.4 eV and 12 at 5.5 eV.", "Light of 589 nm lies above the direct gap, so the index there is the real part of a complex one, which we haven't tested and which can change fast with the wavelength. The mean index rises by 0.2142 from 656 to 486 nm, for an Abbe number of 11.0, which doesn't count, since the crystal absorbs at or near those wavelengths.", "Sunlight (AM1.5G) offers 40.6 mA/cm² above the band gap of 1.19 eV, of which a film 500 nm thick on a mirror, with no reflection at its front, absorbs 39.6. With only the radiative loss of a perfect absorber with that gap, a film's efficiency would be 32.6%. That is as uncertain as the absorption near the edge.", "The shift exceeds the gap that it corrects, so the strength of the absorption near the edge is uncertain.", "Spin–orbit coupling, which is left out, narrows the least direct gap by 0.09 eV, and may move the onsets by as much.", "The remaining notes are on the crystal's structure and ground state.", "At its size, the gap in r²SCAN is typically 20 to 40% too narrow, by our tests, and can be under half the real one."]}, "run_times": {"this_property": ["HSE06 single point with band energies (14 atoms, 90 k-points, bands at 1 k-point): 40 s on 16 vCPUs (AMD EPYC).", "r²SCAN single point with independent-particle optics (14 atoms, 200 k-points, 100-point k-mesh for the optics, 157 bands, k·p interpolation between the k-points): 88 s on 4 vCPUs (Intel Xeon).", "r²SCAN single point with independent-particle optics (14 atoms, 200 k-points, 1 k-point for the optics, 77 empty bands): 33 s on 4 vCPUs (Intel Xeon).", "Together these used 19 vCPU-minutes."]}}